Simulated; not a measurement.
{"formula": "BaMo2H8", "space_group": "Cm", "property": "optical response and colour of a metal", "method": {"name": "r²SCAN", "program": "dft", "known_error": "In our tests on 21 metals, its reflectance near 633 nm missed the measured one by 4 percentage points in the median, but by 19 to 28 in copper, TiN and AuAl₂, and in an earlier test by 38 in VN."}, "notes": ["The spectrum is that of independent particles, without local fields or spin–orbit coupling. The free electrons' damping isn't calculated, but taken as 0.1 eV. The transitions between bands are smeared by 0.1 eV, and their lifetimes, which would smooth peaks and dips, are left out.", "A reflectance is a flat surface's at normal incidence, and the colour is that of its mirror reflection in daylight. They and ε are means over polarisations. The film is free-standing and has that mean ε, and the sunlight is AM1.5G. The sphere is far smaller than the wavelength, and a value for a range is a mean over photon energy."], "caution": "Some of these results are doubtful; see the notes after them.", "structure": {"cell": {"a": 4.481, "b": 9.126, "c": 5.451, "beta": 91.25}, "sites": [["Ba", "2a", 0, 0, 0], ["Mo", "4b", 0.0095, 0.3177, 0.4981], ["H", "2a", 0.5047, 0, 0.6508], ["H", "2a", 0.5086, 0, 0.3024], ["H", "4b", 0.2456, 0.2358, 0.2514], ["H", "4b", 0.4389, 0.3723, 0.5586], ["H", "4b", 0.4793, 0.1692, 0.8186]], "relaxed_in": "r²SCAN", "starting_structure": "a calculated one from the Alexandria database"}, "values": {"unscreened_plasma_energy_of_free_electrons_eV": null, "polarisation_of_plasmon_and_onset": "none, as they are those of the mean ε", "lowest_plasmon_eV": null, "interband_onset_eV": null, "reflectance_percent": {"450 nm": 32, "550 nm": 29, "633 nm": 31, "650 nm": 32}, "permittivity_at_633_nm": {"ε1": 2.3, "ε2": 7.9}, "interband_ε2": {"0.5 eV": 2.4, "0.75 eV": 6.3, "1 eV": 10, "1.25 eV": 14, "1.5 eV": 17, "2 eV": 7.4, "3 eV": 5.9, "5 eV": 5.2}, "colour_CIELAB": {"L*": 62, "a*": 2, "b*": -2, "C*": 3}, "sunlight_absorbed_by_an_opaque_piece_percent": 64, "daylight_through_a_10_nm_film_percent": 55, "width_of_hyperbolic_range_eV": 0.0, "absorption_of_a_small_sphere_in_water_um2_per_um3": {"400 to 700 nm": 13, "700 to 1350 nm": 4.9}, "mean_interband_ε2_from_800_to_2500_nm": 10}, "ground_state": {"method": "r²SCAN", "program": "dft", "energy_above_hull_meV_per_atom": 21, "magnetic_order": "none"}, "notes_on_the_results": {"notes": ["In this method it is a semimetal, whose few free carriers depend on how the Fermi level is smeared. Their plasma energy comes out about 0.2 eV, which is too rough to count as a value, and the plasmon gets none either.", "Up to 8 eV, the mean ε₂ of the transitions between bands has local peaks of 17 at 1.5 eV, 7.3 at 2.7 eV and 6.4 at 6.4 eV. It is already over 1 at 0.3 eV, the lowest energy that is looked at, so no onset is given.", "At 633 nm, by axis, ε is −2.8 + 16i perpendicular to the bc plane, 3.4 + 2.6i along c and 6.3 + 4.7i along b. Depending on the polarisation, the reflectance runs from 15 to 54%, a contrast of 39 points.", "The absorption of a small sphere of it in water has no strong, clear peak between 0.5 and 5 eV, but rises to 35 μm² per μm³ by 5 eV. The sphere's plasmon needs ε₁ near −3.5 and a small ε₂.", "From 6.84 eV to 8 eV, the highest that is looked at, ε₁ is negative for one polarisation and positive for another, and that is the widest of several such stretches. But to count as hyperbolic it has to be larger in size than ε₂ in both, and no such range is 0.05 eV wide. Within that stretch it comes nearest at 7.99 eV, where ε is −0.71 + 3.8i at 9° from a and 1.9 + 5.4i nearly perpendicular to the ab plane.", "The remaining notes are on the crystal's structure and ground state.", "The ground state's bands, in r²SCAN, touch or overlap only slightly, and that functional can close a real gap."]}, "run_times": {"this_property": ["r²SCAN single point with independent-particle optics (11 atoms, 560 k-points, 280-point k-mesh for the optics, 76 bands, k·p interpolation between the k-points): 33 s on 16 vCPUs (Intel Xeon)."]}}